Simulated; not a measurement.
{"formula": "Nd2Mn3Sb4S12", "space_group": "P-1", "property": "orbital make-up of the electronic states", "method": {"name": "r²SCAN, with Löwdin's projections of the states", "program": "our DFT code", "known_error": "In our tests on 61 crystals, our DFT code and VASP agreed within 0.05 eV on a centre and 1 point on a share nine times in ten, but another choice of orbitals often changes a share by 10 to 60% of itself, and typically moves a centre by 0.1 eV, or by 0.3 for an early metal's d and 0.7 for a metal's p."}, "notes": ["Our DFT code projects the states on free atoms' orbitals, made orthogonal by Löwdin's method, and our own script averages over energy, so counts and shares are approximate.", "A shell's centre is the mean energy of the middle 80% of its filled states, over all its element's atoms, and its marks are the means around their 10% and 90% points. Its count includes its share of the bonds, so a formally empty shell has one too.", "Energies are from the valence-band top, and states are counted down to −12 eV, or −17 for Nd 5d, Sb 5s, Sb 5p and S 3p. A shell may have gaps between its marks, so its centre is a mean and needn't be a level. Weight in a distant band can pull a mark far out, and the centre too.", "The shares of the highest filled and the lowest empty state are means over any states that are degenerate with them. Those within 0.3 eV can differ, since a flatter band nearby can outweigh that state.", "The rest of the states lies in shells that aren't named, such as most elements' outer s, or in no orbital, as between the atoms. Most metals' empty p shells aren't projected on, so their neighbours' counts and shares take in part of that weight.", "The d shell of Nd is wide enough to take in part of the neighbours' states, so its weight in the filled states can be too high.", "These states are calculated without spin–orbit coupling, which would split Sb 5p.", "The remaining notes are on the crystal's structure and ground state.", "Nd is calculated as trivalent, with its 4f electrons held in the core, so their moment and levels are left out. Its PAW file is pslibrary's, regenerated with an added f projector that was set by agreement with VASP.", "The ground state's values with spin–orbit coupling are our DFT code's without it, plus the changes that VASP finds in r²SCAN, since our DFT code can't add it with our PAW files that hold 4f electrons in the core.", "r²SCAN can choose the wrong magnetic order, or give one to a crystal that really has none."], "caution": "The crystal's structure or ground state is in some doubt; see the notes after the results.", "values": {"filled_shells": {"Nd 5d": {"electrons_per_atom": 1.8, "centre_eV": null, "lower_mark_eV": null, "upper_mark_eV": -1.3}, "Mn 3d": {"electrons_per_atom": 5.3, "centre_eV": -2.81, "lower_mark_eV": -4.3, "upper_mark_eV": -0.9}, "Sb 5s": {"electrons_per_atom": 1.9, "centre_eV": -8.43, "lower_mark_eV": -13.9, "upper_mark_eV": -1.5}, "Sb 5p": {"electrons_per_atom": 2.3, "centre_eV": null, "lower_mark_eV": null, "upper_mark_eV": -1.7}, "S 3p": {"electrons_per_atom": 4.8, "centre_eV": -3.03, "lower_mark_eV": -5.4, "upper_mark_eV": -1.1}}, "shares_within_0.3_eV_of_the_valence_band_top_percent": {"S 3p": 58, "Mn 3d": 28, "Sb 5s": 5, "Sb 5p": 4, "Nd 5d": 2, "the rest": 4}, "shares_within_0.3_eV_of_the_conduction_band_bottom_percent": {"Nd 5d": 44, "Sb 5p": 23, "S 3p": 10, "Mn 3d": 9, "Sb 5s": 1, "the rest": 13}, "shares_of_the_highest_filled_state_percent": {"S 3p": 58, "Mn 3d": 22, "Sb 5s": 9, "Sb 5p": 5, "Nd 5d": 1, "the rest": 4}, "shares_of_the_lowest_empty_state_percent": {"Nd 5d": 36, "Sb 5p": 34, "S 3p": 8, "Mn 3d": 6, "Sb 5s": 1, "the rest": 16}}, "structure": {"cell": {"a": 3.906, "b": 10.227, "c": 12.167, "alpha": 93.58, "beta": 98.3, "gamma": 100.84}, "sites": [["Nd", "2i", 0.1168, 0.3446, 0.8614], ["Mn", "1a", 0, 0, 0], ["Mn", "2i", 0.2267, 0.9947, 0.3827], ["Sb", "2i", 0.273, 0.7365, 0.82], ["Sb", "2i", 0.4855, 0.6652, 0.4488], ["S", "2i", 0.0912, 0.4717, 0.6505], ["S", "2i", 0.1369, 0.0849, 0.1966], ["S", "2i", 0.1856, 0.8626, 0.5441], ["S", "2i", 0.265, 0.4405, 0.103], ["S", "2i", 0.4148, 0.821, 0.0231], ["S", "2i", 0.4834, 0.1956, 0.7101]], "relaxed_in": "r²SCAN", "starting_structure": "a measured one from the Crystallography Open Database"}, "ground_state": {"method": "r²SCAN", "program": "our DFT code", "energy_above_hull_meV_per_atom": 10, "magnetic_order_without_4f_moments": "antiferromagnetic"}, "notes_on_the_results": {"notes": ["Part of Nd 5d lies far down, among the s bands, which pull its lower mark down to −12.4 eV, and can pull its centre too, which comes out at −4.04 eV, so neither is given as a value.", "Part of Sb 5p lies far down, among the s bands, which pull its lower mark down to −12.6 eV, and can pull its centre too, which comes out at −4.83 eV, so neither is given as a value.", "The remaining notes are on the crystal's structure and ground state.", "The crystal's relaxation began in space group C2/m with 21 atoms in the primitive cell, and didn't keep that symmetry.", "Without a U, the gap in r²SCAN of a compound with moments on an open d shell can be several times too narrow."]}, "run_times": {"this_property": ["Our DFT code, r²SCAN single point with density of states (42 atoms, 36 k-points, 240-point k-mesh for the density of states, spin-polarised): 7.5 min on 16 vCPUs (AMD EPYC)."]}}